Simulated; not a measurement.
{"formula": "PdCrTaO6", "space_group": "P4_2nm", "property": "altermagnetism and spin splitting", "method": {"name": "r²SCAN+U (U = 1 eV on Cr)", "program": "dft", "known_error": "Its classing of a given order agreed with a second analysis for all 137 antiferromagnets in our tests, so it is as sure as the calculated order and structure."}, "notes": ["These values belong to the calculated collinear order, which may well not be the real one, and another order would have others.", "In the calculated order, spins are opposed in half of the Cr–Cr pairs at 4.61 Å and in half at 5.61 Å. The real crystal's pattern can be another.", "The values leave out spin–orbit coupling.", "The remaining notes are on the crystal's structure and ground state.", "In our tests on oxides, the gap in r²SCAN with a U missed measured ones by 0.5 eV on average, and was about as often too wide as too narrow.", "r²SCAN+U can choose the wrong magnetic order, or give one to a crystal that really has none."], "structure": {"cell": {"a": 4.612, "c": 9.13}, "sites": [["Pd", "2a", 0, 0, 0], ["Cr", "2a", 0, 0, 0.3339], ["Ta", "2a", 0, 0, 0.6654], ["O", "4c", 0.1934, 0.1934, 0.1695], ["O", "4c", 0.1955, 0.1955, 0.5022], ["O", "4c", 0.1974, 0.1974, 0.8293]], "relaxed_in": "r²SCAN+U (U = 1 eV on Cr)", "starting_structure": "a calculated one from the Alexandria database"}, "values": {"is_altermagnet": false, "largest_spin_moment_within_a_sphere_μB": 2.35, "best_other_order_less_best_altermagnet_meV_per_magnetic_atom": -4.4}, "ground_state": {"method": "r²SCAN+U", "program": "dft", "energy_above_hull_meV_per_atom": 15, "magnetic_order": "antiferromagnetic"}, "notes_on_the_results": {"notes": ["It isn't an altermagnet, since a translation takes one spin's atoms to the other's, which makes the two spins' bands the same at every k-point. Of the orders that were searched, the best altermagnet lies 4.4 meV per Cr higher."]}}